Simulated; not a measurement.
{"formula": "SrCN2", "space_group": "R-3m", "property": "the gap in a hybrid made for molecules, with unscreened exchange at long range", "method": {"name": "a long-range corrected hybrid, starting from the crystal as relaxed in r²SCAN", "program": "dft", "settings": {"hybrid": "CAM-B3LYP"}, "run_in": "CAM-B3LYP", "as_run": ["The DFT code calculated the crystal as relaxed in r²SCAN, with no atom moved, in CAM-B3LYP, which has 19% exact exchange at short range and 65% at long range, with parameters fitted to molecules."], "in_general": "CAM-B3LYP (Yanai et al., 2004) and LC-ωPBE (Vydrov and Scuseria, 2006) lack a crystal's screening. Spin–orbit coupling and zero-point motion are left out. Allowing for those, in our tests CAM-B3LYP's gaps were 1 to 3 eV too wide in semiconductors and main-group oxides, and LC-ωPBE's 4 to 5, reaching 5 and 7 with partly filled d shells. CAM-B3LYP was within about 1 eV in alkali halides and alkaline-earth fluorides. The DFT code gives the levels and the moments. Our own scripts find the band edges, taking levels between the k-mesh's points from a like hybrid of shorter range."}, "notes": ["The DFT code calculated the crystal as relaxed in r²SCAN, with no atom moved, in CAM-B3LYP, which has 19% exact exchange at short range and 65% at long range, with parameters fitted to molecules."], "structure": {"cell": {"a": 3.973, "c": 15.095}, "sites": [["Sr", "3a", 0, 0, 0], ["C", "3b", 0, 0, 0.5], ["N", "6c", 0, 0, 0.4185]], "relaxed_in": "r²SCAN", "starting_structure": "a measured one from the Crystallography Open Database"}, "values": {"band_gap_by_CAM-B3LYP_in_eV": 7.18}, "notes_on_the_results": {"notes": ["Band gap (CAM-B3LYP): 7.18 eV, indirect, from the zone-boundary point k = (0, 0, 1.5) to Γ. The least direct gap is 8.17 eV, at a point near k = (0.02, 0, 0.67). r²SCAN's own gap is 3.55 eV, and its least direct gap is 4.50 eV. Here k is in the reciprocal axes of the conventional cell."]}, "run_times": {"this_calculation": ["CAM-B3LYP single point (4 atoms, 108 k-points): 4 s on 16 vCPUs (AMD EPYC).", "The DFT code, double-range-separated hybrid single point with band energies (4 atoms, 108 k-points, bands at 3 k-points): 8 s on 16 vCPUs (AMD EPYC).", "Together these used 3.2 vCPU-minutes."]}}